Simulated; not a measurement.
{"formula": "RbIn2CrF6", "space_group": "Pnnm", "property": "band gap", "method": {"name": "HSE06, without phonons or spin–orbit coupling", "program": "dft", "known_error": "In our tests on 44 magnetic insulators of 3d metals, HSE06 missed the measured gap, mostly an edge of absorption, by 0.7 eV on average, and was usually too wide."}, "notes": ["Excitations within a partly filled d shell can absorb light far below this gap.", "HSE06 with spin–orbit coupling isn't set up here for magnets.", "Spin–orbit coupling, which is left out, may change this gap.", "The remaining notes are on the crystal's structure and ground state.", "r²SCAN+U can choose the wrong magnetic order, or give one to a crystal that really has none."], "caution": "The crystal's structure or ground state is in some doubt; see the notes after the results.", "values": {"band_gap_eV": 3.78, "gap_type": "direct", "valence_top_at": "Γ", "conduction_bottom_at": "Γ", "least_direct_gap_eV": 3.78, "band_gap_with_spin_orbit_eV": null, "sizes_of_the_largest_moments_within_atomic_spheres_μB": {"Cr": 2.44}}, "structure": {"cell": {"a": 7.163, "b": 9.013, "c": 5.808}, "sites": [["Rb", "2a", 0, 0, 0], ["In", "4g", 0.4308, 0.2366, 0], ["Cr", "2c", 0, 0.5, 0], ["F", "4g", 0.0997, 0.3017, 0], ["F", "8h", 0.1718, 0.5552, 0.2405]], "relaxed_in": "r²SCAN+U (U = 1 eV on Cr)", "starting_structure": "a calculated one from the Alexandria database"}, "ground_state": {"method": "r²SCAN+U", "program": "dft", "energy_above_hull_meV_per_atom": 44, "band_gap_eV": 2.87, "magnetic_order": "ferromagnetic", "kind_of_order_is_decided_in_this_method": false}, "notes_on_the_results": {"notes": ["Both edges belong to the majority spin.", "The remaining notes are on the crystal's structure and ground state.", "The magnetic order is undecided, since the lowest states are too close to rank with confidence.", "The gap depends on the order: in r²SCAN+U and on the same k-points, another state, with opposed spins and no net moment, has a gap that is 0.22 eV wider."]}, "run_times": {"this_property": ["HSE06 single point with band energies (20 atoms, 24 k-points, bands at 5 k-points, spin-polarised): 57 s on 16 vCPUs (Intel Xeon)."]}}